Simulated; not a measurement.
{"formula": "YbI2", "space_group": "P-3m1", "property": "lattice thermal conductivity", "of": {"temperature_K": 600}, "method": {"name": "the phonons' Boltzmann equation with three-phonon, four-phonon and isotope scattering, and wave-like tunnelling between branches, on forces from r²SCAN+rVV10", "program": "The DFT code, phono3py 4.13 and FourPhonon 1.3, with our own scripts for the force constants", "known_error": "In our tests near 300 K, some in PBEsol, crystals that were too anharmonic for this method or had imaginary modes came out at 0.3 to 4 times the measured value."}, "notes": ["Wavevectors q are in the reciprocal axes of the conventional cell.", "The values leave out spin–orbit coupling.", "The remaining notes are on the crystal's structure and ground state.", "r²SCAN binds trivalent Yb too weakly, by about 0.6 eV for each Yb atom beyond its usual error, and divalent YbCl₂ by 0.4, in our tests against measurement.", "r²SCAN puts ytterbium's filled 4f states too high, so the real gap may be much wider than r²SCAN's.", "The ground state's two gaps alone don't show whether spin–orbit coupling has inverted the bands.", "With spin–orbit coupling a gap in r²SCAN+rVV10 is usually too narrow, unless the bands are inverted, so it needn't be nearer the real one than the gap without."], "caution": "Some of these results are doubtful; see the notes after them.", "structure": {"cell": {"a": 4.402, "c": 6.983}, "sites": [["Yb", "1a", 0, 0, 0], ["I", "2d", "1/3", "2/3", 0.256]], "relaxed_in": "r²SCAN+rVV10", "starting_structure": "a calculated one from the Materials Project"}, "values": {"conductivity_W_per_m_K": null}, "ground_state": {"method": "r²SCAN+rVV10", "program": "dft", "energy_above_hull_meV_per_atom": 0, "magnetic_order": "none"}, "notes_on_the_results": {"notes": ["The conductivity isn't settled, since in displacements as large as thermal motion's at 600 K the cubic forces are 34.7% of the harmonic ones, and we trust force constants of the lattice at rest only up to 30%. Its phonons' widths are on average 5.2% of their frequencies. The fitted force constants give no imaginary phonon.", "The solution itself came to 0.85 W/(m K), as a mean over directions. That and the figures below may be far off, and count as no values. In our tests, crystals that were too anharmonic mostly came out at 0.4 to 0.9 times their measured conductivities, but CuI at 4 times. The force constants were fitted to the forces in 96 randomly displaced supercells, with Born charges found by perturbation theory with r²SCAN.", "By direction, the solution came to 1.12 W/(m K) in the plane of a and b, and 0.29 along c. Across weak bonds the value is the least sure: in three layered crystals, other random supercells moved it by 11 to 24%, and the ratio of the best direction to the worst by up to 37%.", "The heat capacity is 1.06 MJ/(m³ K). In displacements as large as classical thermal motion's, the cubic forces are 35% of the harmonic ones. The strongest bonds set that figure, which says little of a loosely held atom. Over all the modes, most of which carry little heat, the phonons' widths are on average 5.2% of their frequencies, and would be 3.3% without four-phonon scattering. Four-phonon collisions make 22% of the scattering of those that carry the heat.", "Half of the heat is carried by phonons below 28 cm⁻¹, and nine tenths below 52, in a spectrum that reaches 135 and whose widest gap runs from 61 to 75. Half is carried by free paths of over 11 nm, in modes that hold 3.5% of the heat capacity. Half is carried by phonons that are faster than 1.2 km/s, and half by those that live longer than 8.1 ps. These medians follow whichever modes still carry the heat, so more scattering can raise them. Those figures are of the mean over directions. In the worst one, half of the heat is carried by modes that hold 0.47% of the heat capacity, and the carriers' velocities have a median component that way of 0.72 km/s, and their lifetimes a median of 16 ps. In the best, those are 2.4%, 1.0 km/s and 7.6 ps.", "By frequency, in steps of 10 cm⁻¹ from zero, the shares of the heat are 8, 23, 23, 20, 15, 6, 0 and 0%, with 5% above 80. By branch, counted from the lowest at each wavevector, the first 6 carry 22, 34, 39, 1, 1 and 1%, and the other 3 together 3%.", "These are the 8 modes with the largest shares of the heat on this mesh of 5,733 wavevectors, each with its number of equivalent wavevectors, its frequency, speed and lifetime, and their joint share: branch 3 at q = (1/21, 0, 0), ×6, 10 cm⁻¹, 2.4 km/s, 45 ps, 2.5%; branch 3 at q = (1/21, 0, 1/13), ×6, 11 cm⁻¹, 2.0 km/s, 55 ps, 1.8%; branch 1 at q = (0, 1/21, 1/13), ×6, 6 cm⁻¹, 1.2 km/s, 100 ps, 1.2%; branch 2 at q = (1/21, 0, 0), ×6, 6 cm⁻¹, 1.5 km/s, 53 ps, 1.1%; branch 3 at q = (1/21, 1/21, 1/13), ×12, 18 cm⁻¹, 2.2 km/s, 15 ps, 0.9%; branch 2 at q = (0, 1/21, 1/13), ×6, 7 cm⁻¹, 1.3 km/s, 72 ps, 0.9%; branch 3 at q = (0, 0, 1/13), ×2, 7 cm⁻¹, 1.8 km/s, 86 ps, 0.9%; branch 3 at q = (2/21, 0, 1/13), ×6, 20 cm⁻¹, 2.2 km/s, 25 ps, 0.8%. The modes nearest Γ also stand for the longer waves that the mesh misses, so their shares, and those of the lowest frequencies, depend on the mesh. The four-phonon rates are sampled at random, so the lifetime and share of a mode that is scattered mostly that way can be far off.", "It would be 36% higher without four-phonon scattering, the same with one isotope of each element, and 8% lower by relaxation times, which treat every collision as resisting the flow. Tunnelling between modes gives 5% of it, or 0.04 W/(m K), which is left out of the shares of the heat above. Our own correction for the longest sound waves, which phono3py's mesh samples poorly, gives 4% of the conductivity. In grains of 100 nm, whose walls scatter every phonon, it is 0.72 W/(m K), or 85% as much. That includes 0.04 W/(m K) of tunnelling, which was calculated again with the walls' scattering added to the modes' widths. Of the heat in those grains, tunnelling aside, half is carried below 31 cm⁻¹ and nine tenths below 54, and the lowest three branches carry 94%. With tunnelling, the conductivity within such a grain is 0.96 W/(m K) along a, 0.96 along b and 0.23 along c. Tunnelling isn't calculated again for the mean values without four-phonon scattering and with one isotope of each element, but is held at 0.04 W/(m K).", "By the fitted force constants, the lowest optical mode at Γ is 78 cm⁻¹, moving the atoms mostly perpendicular to c, with 100% of its kinetic energy on I; and the lowest mode of the waves that double the cell, at A, is 16 cm⁻¹, moving the atoms mostly perpendicular to c, with 57% of its kinetic energy on I and 43% on Yb. Under 40 cm⁻¹ the fit can be off by tens of cm⁻¹, and can hide a weak instability. A mode can be low because its atoms are heavy, so these shares needn't show which atom is held most loosely.", "At 600 K its phonons are strongly damped. Heat then also shifts their frequencies, which is left out, and can change the value by a third or more.", "A separate calculation of its harmonic spectrum, by frozen waves, found no imaginary mode at its own wavevectors."]}, "run_times": {"this_property": ["Drawing of randomly displaced supercells: 1 s on 4 vCPUs (AMD EPYC).", "r²SCAN+rVV10 single point, 52 runs: from 11 s (27 atoms, 8 k-points) to 37 s (30 atoms, 18 k-points) on 16 vCPUs (AMD EPYC), summing to 15 min.", "r²SCAN+rVV10 single point, 48 runs: from 21 s (18 atoms, 2×2×2 k-mesh) to 55 s (24 atoms, 2×2×2 k-mesh) on 4 vCPUs, summing to 29 min.", "r²SCAN DFPT permittivity and Born charges with their ground state (3 atoms, 240 k-points, 672-point k-mesh for the field's response in a reduced basis, 960-point k-mesh for the sum of the electric susceptibility): 6.0 min on 4 vCPUs (AMD EPYC).", "phono3py and FourPhonon, phonon Boltzmann transport with three-phonon scattering and randomly sampled four-phonon processes, after a fit of force constants to given forces (3 atoms, 5,733 three-phonon q-points): 6.7 min on 16 vCPUs (Intel Xeon).", "Together these used 8.1 vCPU-hours."]}}